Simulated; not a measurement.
{"formula": "Ca2SnP", "space_group": "Cmcm", "property": "optical response and colour of a metal", "method": {"name": "r²SCAN+rVV10", "program": "dft", "known_error": "In our tests on 21 metals, its reflectance near 633 nm missed the measured one by 4 percentage points in the median, but by 19 to 28 in copper, TiN and AuAl₂, and in an earlier test by 38 in VN."}, "notes": ["The spectrum is that of independent particles, without local fields or spin–orbit coupling. The free electrons' damping isn't calculated, but taken as 0.1 eV. The transitions between bands are smeared by 0.1 eV, and their lifetimes, which would smooth peaks and dips, are left out.", "A reflectance is a flat surface's at normal incidence, and the colour is that of its mirror reflection in daylight. They and ε are means over polarisations. The film is free-standing and has that mean ε, and the sunlight is AM1.5G. The sphere is far smaller than the wavelength, and a value for a range is a mean over photon energy. The dip is the lowest clear local minimum from 390 to 750 nm, and its place is only rough.", "The lowest plasmon is taken as the first energy at which ε₁ rises through zero with an ε₂ under 2, or under 5 if that zero is sharp. The strongest peak of energy loss can lie far higher. Over 8 eV ε₁ often grazes zero, so the plasmon can be many eV wide, and another zero could have counted. Its energy hasn't been tested against measurement."], "values": {"unscreened_plasma_energy_of_free_electrons_eV": 3.22, "least_unscreened_plasma_energy_over_polarisations_eV": 0.61, "polarisation_of_plasmon_and_onset": "along a", "lowest_plasmon_eV": 13.32, "interband_onset_eV": null, "reflectance_percent": {"450 nm": 46, "550 nm": 43, "633 nm": 41, "650 nm": 43}, "permittivity_at_633_nm": {"ε1": 8.1, "ε2": 14}, "dip_in_reflectance": {"wavelength_nm": 620, "reflectance_percent": 40}, "interband_ε2": {"0.5 eV": 6.1, "0.75 eV": 9.0, "1 eV": 11, "1.25 eV": 11, "1.5 eV": 11, "2 eV": 15, "3 eV": 7.9, "5 eV": 4.7}, "colour_CIELAB": {"L*": 72, "a*": -3, "b*": -2, "C*": 4}, "sunlight_absorbed_by_an_opaque_piece_percent": 50, "daylight_through_a_10_nm_film_percent": 30, "width_of_hyperbolic_range_eV": 1.53, "absorption_of_a_small_sphere_in_water_um2_per_um3": {"400 to 700 nm": 20, "700 to 1350 nm": 9.0}, "mean_interband_ε2_from_800_to_2500_nm": 10}, "structure": {"cell": {"a": 4.093, "b": 20.269, "c": 5.408}, "sites": [["Ca", "4c", 0, 0.0933, 0.25], ["Ca", "4c", 0, 0.2856, 0.25], ["Sn", "4c", 0, 0.4558, 0.25], ["P", "4c", 0, 0.6866, 0.25]], "relaxed_in": "r²SCAN+rVV10", "starting_structure": "a calculated one from the Open Quantum Materials Database"}, "ground_state": {"method": "r²SCAN+rVV10", "program": "dft", "energy_above_hull_meV_per_atom": 110, "magnetic_order": "none"}, "notes_on_the_results": {"notes": ["The free electrons' plasma energy is 3.22 eV (5.1 along a, 0.6 along b and 2.3 along c). The plasmon is given for light polarised along a, where the crystal conducts best. That polarisation's ε₁ first rises through zero at 1.98 eV, but with an ε₂ of 2.7 that is too damped to count as a plasmon. With such a loss a zero counts only if its width is under a fifth of its energy, and this one's width is 0.43 eV. The lowest zero that is sharp, or has little loss, is the plasmon at 13.32 eV.", "Up to 8 eV, the mean ε₂ of the transitions between bands has local peaks of 11 at 1.0 eV and 16 at 2.4 eV. For light polarised along a, the ε₂ of the transitions between bands is already over 1 at 0.3 eV, the lowest energy that is looked at, so no onset is given. A clear window, in which it stays under 1 just above the plasmon, is looked for only where the plasmon lies under 5 eV.", "At 633 nm, by axis, ε is −0.22 + 2.6i along a, 15 + 10i along b and 9.1 + 30i along c. Depending on the polarisation, it reflects 24% along a, 40% along b and 57% along c, a contrast of 32 points by the unrounded values.", "Between 0.5 and 5 eV, a small sphere of it in water absorbs with its most prominent peak at 1.77 eV, where its cross-section for each volume is 31 μm² per μm³ and ε is −3.3 + 2.2i for the polarisation that absorbs most. By 5 eV that cross-section has risen further, to 81. The sphere's plasmon needs ε₁ near −3.5 and a small ε₂.", "From 0.3 eV, the lowest energy that is looked at, to 1.83 eV the crystal is hyperbolic: ε₁ is negative for one polarisation and positive for another, and in both larger in size than ε₂. The loss matters least at 0.45 eV, where ε is −121 + 39i along a, 18 + 3.2i along b and 2.0 + 7.6i along c. Its upper end is set by the negative ε₁, and just beyond it ε is −2.1 + 2.2i along a."]}, "run_times": {"this_property": ["r²SCAN+rVV10 single point with independent-particle optics (8 atoms, 336 k-points, 168-point k-mesh for the optics, 122 bands, k·p interpolation between the k-points): 90 s on 4 vCPUs (AMD EPYC)."]}}